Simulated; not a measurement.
{"material": "amorphous SiO₂/largely crystalline HfO₂ with an oxide layer of 50% Ta and 50% W, at 3.6×10¹⁴ cations/cm²", "family": "thinner and thicker dipole layers between amorphous silica and largely crystalline hafnia", "design": {"dopant": "W", "codopant": "Ta", "share": 50, "cations": 4}, "added_cations_1e14_per_cm2": {"Ta": 1.81, "W": 1.81}, "method": "Learned potentials made this structure. NEP89 quenched the two films, and PET-MAD relaxed them, and then, with every mass set to 25 u, melted the middle of the stack at 5000 K, held it at 3200 K for 4.5 ps, cooled it to 1400 K in 9 ps and then to 100 K, and relaxed it. r²SCAN at 500 eV (PAW, Γ point, dipole correction) then relaxed it for up to 12 steps, towards 0.12 eV/Å. Atoms tagged 0 stayed where the potentials put them, and those tagged 2 moved as one body. The undoped stacks' and crystalline oxides' values were calculated beforehand in the DFT code, with the same PAW files. A threshold shift is the vacuum step of a blank, which is the same stack with a layer of HfO₂, less this stack's. The blank's layer has as many cations as this one. What HSE06 adds to the blank is taken from a blank with eight. No cell was tested for whether bonds still join the silica to the hafnia.", "check_against_measurements": "At this dose the method failed its check. With La, Al and Y, mean shifts from the blank were 0.165 V off, where predicting no shift gives 0.166, though the three came out in the measured order. From the stack with no layer, which wasn't the check's zero, they were 0.05 V off. The measured values were interpolated or scaled from other doses, and the other elements and quantities are unchecked at this one. Measured with Ta alone, in other stacks: about +0.1 V from a cap of unknown dose (Sato et al., VLSI Symposium 2008). No measured shift was compared for W.", "limits": "There is no silicon channel, gate metal or fixed charge, and the layer was put at the interface by hand. The potentials have no explicit long-range electrostatics. PET-MAD's energies favour large dipoles more than r²SCAN's do, so it probably exaggerates differences between layers. The slab's free faces can set its gap. The melt's height is fixed by an assumed volume for each oxide, which the added thickness mostly repeats.", "note": "This is one small glass. Its step scatters from glass to glass by 0.6 to 1.2 V, depending on the layer, so only the mean of many is a prediction. A state's shares are as the DFT code divides it among the atoms, and another division would give other shares.", "zero_of_the_shifts": "The blank only adds HfO₂ to HfO₂, which should shift nothing, yet its vacuum step lies 0.21 ± 0.05 V from that of the stack with no layer, for an unknown cause. So the zero of these shifts is unsure by about that much, and those from the blank were mostly more negative than the measured ones. This layer's mean shift is negative from the blank and positive from the stack with no layer, so the calculation doesn't show which way it moves a threshold.", "threshold_shift_of_all_cells_V": {"mean": -0.165, "standard_error": 0.078, "cells": 126, "mean_from_the_stack_with_no_layer": 0.047}, "r2SCAN": {"vacuum_step_hafnia_less_silica_eV": -1.459, "slab_gap_eV": 3.576, "highest_filled_state_shares": {"O": 0.96, "Si": 0.0, "Hf": 0.04, "W": 0.0, "Ta": 0.0}, "lowest_empty_state_shares": {"O": 0.4, "Si": 0.01, "Hf": 0.05, "W": 0.51, "Ta": 0.03}, "threshold_shift_V": 0.774, "largest_force_left_eV_per_angstrom": 0.073, "dopants": {"Ta": {"effective_coordination_number": 5.2, "oxygen_bond_angstrom": 1.944, "share_of_its_oxygens_on_Si": 0.3, "share_of_its_oxygens_on_Hf": 0.5}, "W": {"effective_coordination_number": 4.02, "oxygen_bond_angstrom": 1.809, "share_of_its_oxygens_on_Si": 0.33, "share_of_its_oxygens_on_Hf": 0.44}}, "Si_O_Si_bridges": 42, "oxygens_on_one_Si": 12, "O_O_bonds": 0}, "structure_from_the_learned_potentials": {"cell_angstrom": [10.5, 10.5, 29.0], "elements": "O O O Si O Si Si Si O O O O O O Si O Si Si O O O O O O Si O Si O O Si Si Si O Si O O O Si Si O O O O O O O O Si O O O Si O Si O O O O O O Si O Si O Si O Si O Si O Si O O O O O O O Hf O O O O O O Hf Hf Hf O Hf O Hf O O Hf O O O O O O O O O O Hf O O Hf O O O O Hf O Hf Hf O O O O Hf O Hf O O Hf O O O Hf Hf O O Hf Hf Hf Hf O Hf Hf O O Hf O O O W O O Ta O O O O O O Ta W", "tags": "101000111111111001111000110001010101111100111011101011100000001001110000112112112122122211111222121211211222112211112222212112211111212222212221111111111111111", "positions_angstrom": [[6.33, 7.831, 11.559], [4.009, 0.845, 6.084], [2.974, 1.04, 13.342], [4.506, 9.771, 6.199], [3.148, 3.468, 6.551], [2.521, 4.906, 7.148], [3.17, 4.644, 10.013], [0.392, 0.638, 10.431], [5.541, 9.049, 15.368], [1.698, 7.233, 12.904], [0.251, 2.607, 13.262], [8.924, 8.808, 10.476], [2.474, 5.673, 11.003], [6.614, 0.16, 17.342], [7.209, 4.002, 11.843], [4.399, 2.02, 8.444], [7.486, 9.611, 6.39], [4.019, 2.511, 9.932], [3.758, 0.413, 16.439], [4.265, 1.448, 11.089], [7.245, 10.146, 12.143], [7.993, 0.663, 6.249], [10.472, 0.589, 6.634], [8.596, 8.468, 5.976], [5.913, 9.409, 11.562], [8.136, 6.69, 9.585], [9.773, 7.464, 6.532], [3.448, 8.718, 5.488], [9.188, 4.302, 8.662], [3.32, 0.396, 11.885], [3.411, 1.947, 7.147], [9.148, 2.919, 9.595], [0.634, 7.739, 5.643], [9.964, 4.124, 13.439], [2.069, 1.305, 7.805], [4.398, 9.678, 12.166], [0.025, 2.252, 10.235], [8.779, 9.597, 11.888], [1.141, 6.259, 11.74], [7.935, 3.103, 10.663], [2.666, 6.396, 6.44], [0.243, 10.16, 9.029], [9.838, 0.29, 11.611], [2.486, 3.144, 9.951], [8.446, 4.192, 12.911], [9.349, 5.873, 6.459], [5.802, 9.925, 10.037], [1.854, 7.267, 14.54], [0.202, 6.912, 10.584], [8.902, 1.745, 8.528], [4.647, 3.978, 10.359], [9.834, 4.478, 7.173], [6.67, 5.378, 11.152], [7.291, 0.83, 15.979], [1.914, 0.292, 11.032], [1.863, 9.152, 7.328], [10.144, 7.732, 8.109], [6.03, 9.548, 5.618], [9.42, 3.087, 6.368], [0.948, 4.583, 7.322], [9.185, 1.55, 6.927], [3.348, 5.159, 8.505], [6.687, 6.784, 10.342], [7.209, 9.273, 7.953], [2.166, 7.961, 6.214], [8.001, 10.276, 15.0], [9.518, 7.55, 9.644], [4.119, 7.55, 17.142], [1.078, 0.036, 7.689], [4.611, 9.432, 7.797], [5.838, 8.989, 8.751], [5.655, 7.423, 9.14], [1.259, 3.496, 17.459], [2.928, 7.643, 19.734], [1.678, 4.364, 23.46], [5.286, 4.83, 19.35], [0.242, 7.952, 19.894], [4.117, 0.854, 23.51], [2.72, 9.694, 19.558], [9.799, 9.742, 16.831], [1.713, 2.617, 21.503], [3.011, 1.339, 19.195], [1.677, 0.863, 23.456], [6.93, 7.858, 23.461], [8.444, 7.525, 15.815], [5.555, 4.358, 21.987], [0.306, 4.36, 21.984], [8.223, 6.107, 23.084], [10.034, 4.357, 15.018], [10.083, 9.551, 18.77], [6.011, 1.656, 15.321], [4.906, 2.907, 14.346], [8.415, 0.206, 19.429], [4.12, 4.356, 23.51], [5.554, 0.856, 21.988], [9.368, 0.859, 23.512], [2.822, 2.934, 14.869], [1.715, 9.608, 21.502], [8.248, 8.257, 18.593], [9.37, 4.358, 23.51], [2.344, 5.88, 15.206], [0.753, 4.399, 19.938], [9.686, 2.611, 21.694], [0.489, 0.718, 19.854], [9.585, 2.708, 18.764], [8.221, 9.606, 23.086], [9.691, 9.612, 21.696], [4.438, 2.606, 21.697], [6.654, 9.544, 19.191], [1.532, 9.456, 18.124], [6.965, 6.109, 21.501], [9.689, 6.109, 21.691], [4.17, 3.176, 17.471], [6.001, 4.375, 17.488], [5.747, 7.907, 19.924], [7.878, 2.065, 19.624], [8.22, 2.608, 23.087], [4.44, 9.605, 21.694], [6.966, 9.603, 21.503], [6.929, 4.36, 23.457], [1.679, 7.857, 23.454], [4.528, 6.658, 18.928], [1.716, 6.105, 21.498], [9.681, 3.359, 16.753], [5.052, 4.444, 15.565], [4.44, 6.106, 21.694], [0.304, 0.862, 21.987], [6.594, 2.638, 18.272], [6.393, 6.42, 17.665], [0.57, 1.873, 15.864], [4.743, 1.324, 18.045], [1.248, 2.53, 19.287], [9.371, 7.856, 23.507], [5.89, 0.873, 19.884], [0.306, 7.858, 21.982], [5.558, 7.856, 21.987], [2.97, 6.106, 23.083], [2.97, 2.608, 23.085], [4.12, 7.856, 23.511], [1.259, 6.26, 19.287], [2.971, 9.605, 23.085], [6.963, 2.607, 21.504], [6.926, 0.857, 23.457], [2.803, 4.363, 16.441], [8.09, 4.674, 17.155], [0.605, 10.431, 14.236], [8.394, 1.979, 16.299], [4.062, 9.089, 16.192], [2.793, 5.573, 18.157], [0.35, 5.06, 12.479], [9.503, 9.02, 15.095], [4.524, 9.702, 18.496], [0.469, 7.776, 15.157], [2.911, 8.507, 14.876], [6.012, 3.358, 12.757], [10.128, 6.23, 17.964], [9.224, 8.741, 13.172], [8.346, 6.68, 17.445], [1.303, 1.557, 14.314]]}, "structure_after_r2SCAN": {"cell_angstrom": [10.5, 10.5, 29.0], "elements": "O O O Si O Si Si Si O O O O O O Si O Si Si O O O O O O Si O Si O O Si Si Si O Si O O O Si Si O O O O O O O O Si O O O Si O Si O O O O O O Si O Si O Si O Si O Si O Si O O O O O O O Hf O O O O O O Hf Hf Hf O Hf O Hf O O Hf O O O O O O O O O O Hf O O Hf O O O O Hf O Hf Hf O O O O Hf O Hf O O Hf O O O Hf Hf O O Hf Hf Hf Hf O Hf Hf O O Hf O O O W O O Ta O O O O O O Ta W", "tags": "101000111111111001111000110001010101111100111011101011100000001001110000112112112122122211111222121211211222112211112222212112211111212222212221111111111111111", "positions_angstrom": [[6.35, 7.877, 11.55], [4.009, 0.845, 6.084], [3.065, 1.18, 13.302], [4.506, 9.771, 6.199], [3.148, 3.468, 6.551], [2.521, 4.906, 7.148], [3.225, 4.696, 10.024], [0.426, 0.685, 10.398], [5.669, 9.412, 15.082], [1.801, 7.514, 12.74], [0.343, 2.82, 13.163], [8.873, 8.914, 10.391], [2.583, 5.809, 10.962], [6.845, 0.431, 17.119], [7.302, 4.071, 11.793], [4.399, 2.02, 8.444], [7.486, 9.611, 6.39], [4.063, 2.557, 9.927], [3.902, 0.764, 16.16], [4.326, 1.486, 11.069], [7.233, 10.228, 12.092], [7.993, 0.663, 6.249], [10.472, 0.589, 6.634], [8.596, 8.468, 5.976], [5.913, 9.451, 11.55], [8.175, 6.734, 9.611], [9.773, 7.464, 6.532], [3.448, 8.718, 5.488], [9.188, 4.302, 8.662], [3.356, 0.46, 11.866], [3.411, 1.947, 7.147], [9.185, 2.924, 9.575], [0.634, 7.739, 5.643], [10.079, 4.334, 13.313], [2.069, 1.305, 7.805], [4.401, 9.72, 12.152], [0.098, 2.298, 10.157], [8.762, 9.706, 11.799], [1.251, 6.466, 11.644], [7.996, 3.113, 10.658], [2.666, 6.396, 6.44], [0.243, 10.16, 9.029], [9.825, 0.398, 11.544], [2.533, 3.2, 10.02], [8.547, 4.343, 12.825], [9.349, 5.873, 6.459], [5.782, 9.939, 10.02], [1.991, 7.592, 14.364], [0.284, 7.104, 10.519], [8.902, 1.745, 8.528], [4.71, 4.025, 10.316], [9.834, 4.478, 7.173], [6.7, 5.418, 11.122], [7.504, 1.14, 15.777], [1.94, 0.355, 11.024], [1.863, 9.152, 7.328], [10.144, 7.732, 8.109], [6.03, 9.548, 5.618], [9.42, 3.087, 6.368], [0.948, 4.583, 7.322], [9.185, 1.55, 6.927], [3.348, 5.159, 8.505], [6.711, 6.828, 10.337], [7.209, 9.273, 7.953], [2.166, 7.961, 6.214], [8.186, 10.62, 14.744], [9.523, 7.642, 9.63], [4.314, 7.864, 16.879], [1.078, 0.036, 7.689], [4.611, 9.432, 7.797], [5.838, 8.989, 8.751], [5.655, 7.423, 9.14], [1.415, 3.853, 17.225], [3.11, 7.978, 19.459], [1.864, 4.704, 23.182], [5.465, 5.119, 19.116], [0.436, 8.28, 19.628], [4.303, 1.195, 23.232], [2.901, 10.02, 19.28], [9.893, 10.059, 16.637], [1.899, 2.957, 21.225], [3.207, 1.654, 18.931], [1.863, 1.204, 23.178], [7.116, 8.198, 23.183], [8.568, 7.828, 15.636], [5.74, 4.698, 21.709], [0.492, 4.701, 21.706], [8.409, 6.447, 22.806], [10.212, 4.662, 14.865], [10.258, 9.887, 18.543], [6.171, 1.961, 15.242], [4.964, 3.074, 14.229], [8.598, 0.551, 19.2], [4.306, 4.697, 23.233], [5.74, 1.196, 21.71], [9.553, 1.2, 23.234], [2.874, 3.217, 14.673], [1.901, 9.949, 21.224], [8.43, 8.561, 18.402], [9.556, 4.699, 23.232], [2.519, 6.211, 14.985], [0.953, 4.734, 19.673], [9.872, 2.952, 21.416], [0.688, 1.053, 19.578], [9.763, 3.045, 18.567], [8.407, 9.947, 22.808], [9.877, 9.952, 21.419], [4.624, 2.947, 21.419], [6.848, 9.866, 18.938], [1.706, 9.783, 17.851], [7.15, 6.45, 21.223], [9.875, 6.449, 21.413], [4.312, 3.485, 17.236], [6.156, 4.674, 17.229], [5.897, 8.254, 19.654], [8.046, 2.399, 19.362], [8.406, 2.949, 22.809], [4.625, 9.946, 21.416], [7.152, 9.943, 21.225], [7.115, 4.701, 23.179], [1.865, 8.198, 23.176], [4.709, 6.965, 18.677], [1.901, 6.446, 21.22], [9.842, 3.695, 16.585], [5.15, 4.705, 15.32], [4.626, 6.447, 21.416], [0.489, 1.202, 21.709], [6.761, 2.944, 17.997], [6.547, 6.712, 17.449], [0.738, 2.066, 15.8], [4.931, 1.648, 17.762], [1.463, 2.858, 19.032], [9.557, 8.197, 23.229], [6.057, 1.191, 19.611], [0.492, 8.198, 21.704], [5.744, 8.196, 21.709], [3.156, 6.446, 22.805], [3.155, 2.948, 22.808], [4.305, 8.196, 23.233], [1.448, 6.588, 19.018], [3.157, 9.945, 22.807], [7.149, 2.947, 21.226], [7.112, 1.198, 23.179], [2.956, 4.689, 16.195], [8.242, 4.981, 16.948], [0.648, 10.672, 14.078], [8.586, 2.303, 16.091], [4.224, 9.426, 15.966], [2.998, 5.888, 17.91], [0.446, 5.272, 12.355], [9.653, 9.309, 14.895], [4.684, 10.025, 18.167], [0.614, 8.065, 15.026], [3.019, 8.85, 14.689], [6.109, 3.408, 12.678], [10.294, 6.524, 17.735], [9.272, 8.833, 13.044], [8.501, 6.986, 17.252], [1.405, 1.784, 14.223]]}, "run_times": ["melt and quench of 2 cells with the learned potential PET-MAD, 64 runs (159 atoms): 2,509 to 5,052 s each on 4 vCPUs (AMD EPYC, Intel Xeon).", "r²SCAN relaxation, 128 runs (159 atoms): 104 to 680 s each on 16 vCPUs (AMD EPYC, Intel Xeon).", "HSE06 single point, 4 runs (159 atoms): 399 to 726 s each on 16 vCPUs (AMD EPYC)."]}